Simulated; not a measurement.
{"series": "Y on Mg's site in different crystals", "what_changes": "the host, in order of its band gap", "about": "These values are gathered from the members' own records, and the series may have further members that aren't given here. A pair of members is compared in the methods that have both. The methods disagree on it if two put it in opposite orders, each by more than any stated margin, and it's otherwise too close to tell if one is within that margin. Signs are counted likewise. A percentage is null where the mean size is within the margin. Agreement between methods doesn't show that they're right.", "quantities": [{"quantity": "the donor level, at which it stops being positive, in eV below the conduction-band bottom", "methods_and_checks": ["Each member is one guest atom in a supercell at one k-point, corrected for the cell's size, and usually by a larger cell in r²SCAN, which in narrow gaps has four. With VASP its structures were searched for in PBEsol and relaxed in r²SCAN, with rVV10 where that is named. The hybrids HSE06 and DD-RSH-CAM, in our DFT code, start mainly from those and from each other's, and r²SCAN's levels are set against HSE06's band edges, so the three aren't independent. Spin–orbit coupling is left out. Where an element has several sites, members may be on different ones. A value that isn't settled is left out, and the members' own records have further doubts. On 104 measured levels r²SCAN was 14% of the gap off on average, which passed our mark. It missed on 3d metals on a site and in Ge. On 105 measured levels HSE06 was 13% of the gap off on average, which passed our mark. It missed on 3d metals on a site, on interstitials and in Ge. On 98 measured levels DD-RSH-CAM was 16% of the gap off on average, which passed our mark. It missed on 3d metals on a site, on interstitials, in Ge, on single acceptors, on interstitial hydrogen and on 3d metals. The tests of the method as it's run here weren't blind: the calculation, and our rules for which values count, were refined after results on those cases had been seen, though nothing was fitted to them. In earlier blind tests against measurement, all three passed our mark on hydrogen and missed it on single donors, and r²SCAN passed it on 3d metals and missed it on single acceptors. A level in the gap is never negative, so the tally of signs says nothing here."], "members": [{"member": "MgZn7Se8 (F-43m)", "note": "A hydrogen-like model gives it in each method.", "r²SCAN": 0.02, "HSE06": 0.02, "DD-RSH-CAM": 0.02}, {"member": "MgZn3Se4 (P-43m)", "note": "A hydrogen-like model gives it in each method.", "r²SCAN": 0.03, "HSE06": 0.03, "DD-RSH-CAM": 0.03}, {"member": "Mg3CdTe4 (P-43m)", "note": "It is (+1/−1) in each method.", "r²SCAN+rVV10": 0.26, "HSE06": 0.22, "DD-RSH-CAM": 0.44}, {"member": "MgZnSe2 (P-4m2)", "note": "It is (+1/−1) in DD-RSH-CAM. A hydrogen-like model gives it in r²SCAN+rVV10 and HSE06.", "r²SCAN+rVV10": 0.04, "HSE06": 0.04, "DD-RSH-CAM": 0.06}, {"member": "MgZnO2 (Pmc2_1)", "note": "A hydrogen-like model gives it in each method.", "r²SCAN": 0.08, "HSE06": 0.08, "DD-RSH-CAM": 0.08}, {"member": "MgO (Fm-3m)", "note": "It rests on a trapped carrier's orbital in r²SCAN. It isn't settled in HSE06 and DD-RSH-CAM.", "r²SCAN": 0.51}, {"member": "MgAl2O4 (Fd-3m)", "note": "It is (+1/−1) in DD-RSH-CAM. It rests on a trapped carrier's orbital in r²SCAN. It isn't settled in HSE06.", "r²SCAN": 0.32, "DD-RSH-CAM": 0.49}, {"member": "MgF2 (P4_2/mnm)", "note": "It isn't settled in r²SCAN.", "HSE06": 0.71, "DD-RSH-CAM": 2.06}], "agreement": {"margin": 0.05, "all methods": {"on_each_member's_sign": {"agree": 4, "disagree": 0, "too_close_to_tell": 3}, "on_each_pair's_order": {"agree": 13, "disagree": 0, "too_close_to_tell": 5}}, "HSE06 against DD-RSH-CAM": {"on_each_member's_sign": {"agree": 3, "disagree": 0, "too_close_to_tell": 3}, "on_each_pair's_order": {"agree": 10, "disagree": 0, "too_close_to_tell": 5}, "mean_difference": -0.265, "mean_absolute_difference_as_percent_of_the_mean_size": 59.1, "mean_absolute_difference_in_changes_between_members_as_percent_of_their_mean_size": 64.9}, "r²SCAN against DD-RSH-CAM": {"on_each_member's_sign": {"agree": 2, "disagree": 0, "too_close_to_tell": 2}, "on_each_pair's_order": {"agree": 4, "disagree": 0, "too_close_to_tell": 2}, "mean_difference": -0.0425, "mean_absolute_difference_as_percent_of_the_mean_size": 27.4, "mean_absolute_difference_in_changes_between_members_as_percent_of_their_mean_size": 34.9}, "r²SCAN+rVV10 against DD-RSH-CAM": {"on_each_member's_sign": {"agree": 1, "disagree": 0, "too_close_to_tell": 1}, "on_each_pair's_order": {"agree": 1, "disagree": 0}, "mean_difference": -0.1, "mean_absolute_difference_as_percent_of_the_mean_size": 40.0, "mean_absolute_difference_in_changes_between_members_as_percent_of_their_mean_size": 42.1}}}, {"quantity": "the acceptor level, at which it turns negative, in eV above the valence-band top", "methods_and_checks": ["Each member is one guest atom in a supercell at one k-point, corrected for the cell's size, and usually by a larger cell in r²SCAN, which in narrow gaps has four. With VASP its structures were searched for in PBEsol and relaxed in r²SCAN, with rVV10 where that is named. The hybrids HSE06 and DD-RSH-CAM, in our DFT code, start mainly from those and from each other's, and r²SCAN's levels are set against HSE06's band edges, so the three aren't independent. Spin–orbit coupling is left out. Where an element has several sites, members may be on different ones. A value that isn't settled is left out, and the members' own records have further doubts. On 104 measured levels r²SCAN was 14% of the gap off on average, which passed our mark. It missed on 3d metals on a site and in Ge. On 105 measured levels HSE06 was 13% of the gap off on average, which passed our mark. It missed on 3d metals on a site, on interstitials and in Ge. On 98 measured levels DD-RSH-CAM was 16% of the gap off on average, which passed our mark. It missed on 3d metals on a site, on interstitials, in Ge, on single acceptors, on interstitial hydrogen and on 3d metals. The tests of the method as it's run here weren't blind: the calculation, and our rules for which values count, were refined after results on those cases had been seen, though nothing was fitted to them. In earlier blind tests against measurement, all three passed our mark on hydrogen and missed it on single donors, and r²SCAN passed it on 3d metals and missed it on single acceptors. A level in the gap is never negative, so the tally of signs says nothing here."], "members": [{"member": "MgZn7Se8 (F-43m)", "note": "None was found in each method."}, {"member": "MgZn3Se4 (P-43m)", "note": "None was found in each method."}, {"member": "Mg3CdTe4 (P-43m)", "note": "It is (+1/−1) in each method.", "r²SCAN+rVV10": 2.49, "HSE06": 2.53, "DD-RSH-CAM": 2.92}, {"member": "MgZnSe2 (P-4m2)", "note": "It is (+1/−1) in DD-RSH-CAM. None was found in r²SCAN+rVV10 and HSE06.", "DD-RSH-CAM": 3.69}, {"member": "MgZnO2 (Pmc2_1)", "note": "None is counted, though there may be one, in each method."}, {"member": "MgO (Fm-3m)", "note": "None is counted, though there may be one, in each method."}, {"member": "MgAl2O4 (Fd-3m)", "note": "It is (+1/−1) in DD-RSH-CAM. None is counted, though there may be one, in r²SCAN and HSE06.", "DD-RSH-CAM": 8.75}, {"member": "MgF2 (P4_2/mnm)", "note": "None is counted, though there may be one, in r²SCAN and HSE06.", "DD-RSH-CAM": 13.32}]}, {"quantity": "formation energy from the elements at 0 K, with the Fermi level in mid-gap, in eV", "methods_and_checks": ["The guest comes from its element at 0 K, and any atom that it replaces returns to its own, so no compound limits their chemical potentials. The Fermi level is in the middle of HSE06's gap, and each method has its own lowest charge there. The elements have r²SCAN's structures and magnetic orders in each method, but for weak moments and moves worth under 0.05 eV, and any change that r²SCAN found in a larger supercell is added in each. Unless it's noted otherwise, the r²SCAN and rev-vdW-DF2 values are VASP's, shifted by our DFT code's difference from it on single points in r²SCAN. The HSE06 value comes from the same code and supercells as its levels, with no dispersion forces. The rev-vdW-DF2 value comes from single points in VASP on r²SCAN's structures and spins, at each charge within 0.5 eV of the lowest in r²SCAN. HSE06's and rev-vdW-DF2's formation energies haven't been checked against measurements."], "members": [{"member": "MgZn7Se8 (F-43m)", "note": "HSE06's value rests on elemental Y, and a hybrid is poorly suited to a metal with partly filled d bands.", "r²SCAN": -0.76, "HSE06": -0.81, "rev-vdW-DF2": -0.51}, {"member": "MgZn3Se4 (P-43m)", "note": "HSE06's value rests on elemental Y, and a hybrid is poorly suited to a metal with partly filled d bands.", "r²SCAN": -0.87, "HSE06": -0.93, "rev-vdW-DF2": -0.63}, {"member": "Mg3CdTe4 (P-43m)", "note": "HSE06's value rests on elemental Y, and a hybrid is poorly suited to a metal with partly filled d bands.", "r²SCAN+rVV10": -0.7, "HSE06": -0.71, "rev-vdW-DF2": -0.42}, {"member": "MgZnSe2 (P-4m2)", "note": "HSE06's value rests on elemental Y, and a hybrid is poorly suited to a metal with partly filled d bands.", "r²SCAN+rVV10": -0.92, "HSE06": -0.96, "rev-vdW-DF2": -0.66}, {"member": "MgZnO2 (Pmc2_1)", "note": "HSE06's value rests on elemental Y, and a hybrid is poorly suited to a metal with partly filled d bands.", "r²SCAN": -2.35, "HSE06": -2.41, "rev-vdW-DF2": -2.14}, {"member": "MgO (Fm-3m)", "note": "HSE06's value rests on elemental Y, and a hybrid is poorly suited to a metal with partly filled d bands.", "r²SCAN": -0.41, "HSE06": -0.53, "rev-vdW-DF2": -0.3}, {"member": "MgAl2O4 (Fd-3m)", "note": "HSE06's value rests on elemental Y, and a hybrid is poorly suited to a metal with partly filled d bands.", "r²SCAN": -0.52, "HSE06": -0.6, "rev-vdW-DF2": -0.32}, {"member": "MgF2 (P4_2/mnm)", "note": "HSE06's value rests on elemental Y, and a hybrid is poorly suited to a metal with partly filled d bands.", "r²SCAN": -1.84, "HSE06": -1.94, "rev-vdW-DF2": -1.56}], "agreement": {"margin": 0.1, "all methods": {"on_each_member's_sign": {"agree": 8, "disagree": 0}, "on_each_pair's_order": {"agree": 24, "disagree": 0, "too_close_to_tell": 4}}, "rev-vdW-DF2 against HSE06": {"on_each_member's_sign": {"agree": 8, "disagree": 0}, "on_each_pair's_order": {"agree": 24, "disagree": 0, "too_close_to_tell": 4}, "mean_difference": 0.294, "mean_absolute_difference_as_percent_of_the_mean_size": 26.4, "mean_absolute_difference_in_changes_between_members_as_percent_of_their_mean_size": 6.1}, "r²SCAN against HSE06": {"on_each_member's_sign": {"agree": 6, "disagree": 0}, "on_each_pair's_order": {"agree": 14, "disagree": 0, "too_close_to_tell": 1}, "mean_difference": 0.0783, "mean_absolute_difference_as_percent_of_the_mean_size": 6.5, "mean_absolute_difference_in_changes_between_members_as_percent_of_their_mean_size": 3.6}, "r²SCAN+rVV10 against HSE06": {"on_each_member's_sign": {"agree": 2, "disagree": 0}, "on_each_pair's_order": {"agree": 1, "disagree": 0}, "mean_difference": 0.025, "mean_absolute_difference_as_percent_of_the_mean_size": 3.0, "mean_absolute_difference_in_changes_between_members_as_percent_of_their_mean_size": 12.0}}}]}